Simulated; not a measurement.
{"material": "amorphous SiO₂/largely crystalline HfO₂ with an oxide layer of 75% Zr and 25% Nd", "family": "dipole layers between amorphous silica and largely crystalline hafnia", "design": {"dopant": "Zr", "codopant": "Nd", "share": 25}, "added_cations_1e14_per_cm2": {"Nd": 1.81, "Zr": 5.44}, "method": "Learned potentials made this structure. NEP89 quenched the two films, and PET-MAD relaxed them, and then, with every mass set to 25 u, melted the middle of the stack at 5000 K, held it at 3200 K for 4.5 ps, cooled it to 1400 K in 9 ps and then to 100 K, and relaxed it. r²SCAN in our DFT code at 500 eV (PAW, Γ point, dipole correction) then relaxed it for up to 12 steps, towards 0.12 eV/Å. Atoms tagged 0 stayed where the potentials put them, and those tagged 2 moved as one body. The undoped stacks' and crystalline oxides' values were calculated beforehand in our DFT code, with the same PAW files. A threshold shift is the vacuum step of a blank, which is the same stack with a layer of HfO₂, less this stack's. The learned potential is poor for open 4f shells, so it melted La in place of Nd, and only the DFT relaxation tells the two apart. There Nd is trivalent, with its 4f electrons held in the core, so their levels are left out of the gap.", "check_against_measurements": "This method missed its check: for six elements, differences between mean shifts were 0.32 V off, where 0.25 was allowed and predicting no change gives 0.44. That supports a large change's direction, and not its size. The other quantities are unchecked. No measured shift was compared for Nd. No measured shift was compared for Zr.", "limits": "There is no silicon channel, gate metal or fixed charge, and the layer was put at the interface by hand. The potentials have no explicit long-range electrostatics. PET-MAD's energies favour large dipoles more than r²SCAN's do, so it probably exaggerates differences between layers. The slab's free faces can set its gap. The melt's height is fixed by an assumed volume for each oxide, which the added thickness mostly repeats.", "note": "This is one small glass. Its step scatters from glass to glass by 0.6 to 1.2 V, depending on the layer, so only the mean of many is a prediction. A state's shares are as our DFT code divides it among the atoms, and another division would give other shares.", "caution": "Some of these results are doubtful; see the notes after them.", "zero_of_the_shifts": "The blank only adds HfO₂ to HfO₂, which should shift nothing, yet its vacuum step lies 0.26 ± 0.05 V from that of the stack with no layer, for an unknown cause. So the zero of these shifts is unsure by about that much, and those from the blank were mostly more negative than the measured ones. This layer's mean shift is negative from the blank and positive from the stack with no layer, so the calculation doesn't show which way it moves a threshold.", "threshold_shift_of_all_cells_V": {"mean": -0.208, "standard_error": 0.073, "cells": 128, "mean_from_the_stack_with_no_layer": 0.056}, "r2SCAN": {"vacuum_step_hafnia_less_silica_eV": -1.199, "slab_gap_eV": 4.441, "highest_filled_state_shares": {"Si": 0.0, "O": 0.95, "Hf": 0.05, "Zr": 0.0, "Nd": 0.0}, "lowest_empty_state_shares": {"Si": 0.0, "O": 0.4, "Hf": 0.49, "Zr": 0.06, "Nd": 0.05}, "threshold_shift_V": -0.596, "largest_force_left_eV_per_angstrom": 0.098, "dopants": {"Nd": {"effective_coordination_number": 5.51, "oxygen_bond_angstrom": 2.395, "share_of_its_oxygens_on_Si": 0.09, "share_of_its_oxygens_on_Hf": 0.91}, "Zr": {"effective_coordination_number": 5.31, "oxygen_bond_angstrom": 2.089, "share_of_its_oxygens_on_Si": 0.36, "share_of_its_oxygens_on_Hf": 0.64}}, "Si_O_Si_bridges": 42, "oxygens_on_one_Si": 12, "O_O_bonds": 0}, "structure_from_the_learned_potentials": {"cell_angstrom": [10.5, 10.5, 29.0], "elements": "Si O O Si O O Si O O O O O O O O O O O Si Si O Si O O O O Si Si O O Si O O Si Si O Si O Si Si O O O O Si Si O O O O O O O Si Si O O O Si Si Si O O Si O O O Si O O O Si O O O O Hf O O O O Hf O O O O Hf O O O O O O Hf O Hf O O Hf O O O O Hf Hf Hf Hf Hf O Hf Hf Hf Hf O Hf Hf Hf O Hf O O O O Hf O Hf O O O O O O O O O O Hf O O Hf O Hf O O O Zr O Zr Zr O O O O Nd O Nd O O O O O Zr O O Zr O Zr", "tags": "00100110100011011001000010011011101100100111100001101101110010010111010111121121111211222212122221221222112121112122112211122111221212221122211211111111111111111111111", "positions_angstrom": [[9.808, 4.388, 5.93], [6.827, 3.411, 7.724], [9.727, 6.56, 12.155], [0.954, 9.727, 6.378], [6.502, 7.398, 5.382], [4.998, 6.849, 9.745], [2.996, 4.492, 9.1], [2.878, 5.903, 8.286], [8.713, 7.488, 9.74], [0.759, 0.532, 5.392], [5.803, 4.938, 5.934], [9.678, 7.114, 7.386], [5.22, 6.012, 12.253], [6.157, 0.629, 12.271], [9.866, 4.404, 7.545], [3.034, 8.306, 9.241], [1.371, 4.025, 12.546], [4.779, 7.23, 7.219], [6.358, 0.833, 6.366], [9.613, 1.702, 10.477], [8.28, 4.0, 5.536], [10.03, 7.358, 5.822], [0.396, 3.266, 5.437], [7.738, 0.859, 7.264], [6.146, 4.626, 10.098], [0.888, 8.255, 5.696], [6.811, 3.658, 6.128], [10.038, 6.929, 10.589], [2.404, 9.99, 11.155], [4.859, 0.7, 7.082], [0.009, 4.22, 9.008], [3.13, 7.616, 11.915], [6.515, 3.177, 12.545], [3.263, 0.778, 7.516], [5.865, 3.403, 9.057], [3.506, 4.873, 10.612], [3.914, 7.117, 8.562], [10.159, 9.804, 7.4], [6.836, 1.915, 11.576], [6.037, 6.415, 6.577], [4.265, 3.652, 8.543], [9.6, 3.178, 9.828], [6.258, 2.131, 10.022], [1.579, 3.736, 9.0], [4.42, 7.347, 12.898], [0.844, 1.93, 6.242], [7.196, 6.24, 7.736], [6.655, 10.052, 5.385], [10.175, 5.834, 5.256], [10.467, 1.41, 15.756], [0.02, 5.608, 9.813], [2.39, 1.992, 6.805], [0.795, 7.972, 10.61], [2.257, 0.993, 10.581], [7.415, 8.677, 5.779], [8.48, 1.727, 11.625], [0.661, 1.323, 10.768], [2.983, 0.99, 9.119], [9.21, 0.554, 7.911], [8.287, 7.394, 8.154], [2.543, 2.953, 12.85], [6.299, 2.237, 5.521], [8.869, 8.301, 5.134], [2.352, 8.44, 10.728], [10.222, 1.77, 7.442], [1.572, 3.53, 16.048], [9.852, 3.838, 14.493], [4.992, 5.564, 10.721], [7.6, 8.695, 7.421], [9.066, 0.528, 9.492], [2.43, 9.941, 7.046], [0.048, 3.051, 15.761], [4.239, 2.605, 17.843], [3.752, 3.741, 13.581], [1.328, 3.029, 19.203], [6.258, 9.045, 23.854], [8.157, 5.285, 16.049], [6.134, 5.396, 20.242], [2.76, 9.048, 23.856], [9.984, 8.143, 17.684], [4.184, 6.884, 14.414], [0.931, 1.154, 19.678], [5.07, 1.879, 14.823], [4.504, 6.642, 21.852], [2.773, 5.721, 20.225], [1.762, 6.538, 17.403], [4.503, 2.644, 23.428], [9.756, 6.606, 23.813], [1.006, 9.367, 22.043], [2.756, 3.793, 23.866], [10.395, 9.412, 15.307], [6.254, 1.352, 23.799], [7.931, 10.219, 17.846], [2.757, 10.482, 22.323], [0.999, 1.397, 21.843], [6.258, 10.483, 22.326], [4.502, 1.392, 21.842], [2.886, 0.531, 19.972], [9.758, 10.486, 22.329], [9.758, 9.05, 23.861], [7.335, 7.25, 16.348], [4.507, 9.365, 22.037], [8.007, 1.396, 21.847], [4.508, 7.898, 23.433], [10.12, 3.858, 18.896], [8.118, 1.249, 19.647], [1.004, 2.644, 23.433], [4.388, 6.714, 19.733], [6.251, 3.793, 23.856], [3.14, 9.543, 17.718], [7.709, 6.378, 19.649], [0.525, 7.527, 16.059], [8.009, 7.899, 23.433], [6.362, 0.244, 20.248], [6.255, 5.233, 22.332], [2.755, 5.234, 22.338], [5.738, 3.993, 17.753], [9.539, 6.494, 15.046], [1.007, 7.901, 23.438], [9.754, 1.354, 23.804], [6.505, 7.817, 19.089], [2.768, 0.742, 16.435], [2.21, 8.746, 16.04], [9.756, 5.236, 22.339], [8.01, 6.645, 21.851], [6.426, 8.87, 17.246], [9.737, 5.653, 19.918], [4.404, 4.481, 15.944], [8.007, 4.119, 22.046], [8.011, 9.367, 22.04], [3.182, 8.292, 19.354], [2.757, 6.606, 23.809], [4.961, 10.37, 18.035], [2.752, 1.351, 23.794], [1.006, 4.12, 22.051], [6.26, 6.603, 23.804], [1.722, 0.018, 14.91], [9.746, 0.048, 20.282], [4.502, 4.116, 22.041], [8.005, 2.647, 23.433], [9.754, 3.796, 23.865], [9.838, 10.282, 17.182], [6.51, 2.546, 19.053], [1.002, 6.647, 21.855], [4.49, 8.081, 16.994], [3.502, 6.408, 16.234], [6.46, 9.586, 15.277], [4.814, 1.288, 19.48], [3.374, 2.653, 15.842], [9.664, 3.922, 16.904], [7.07, 5.538, 14.32], [6.822, 3.707, 16.058], [3.319, 9.984, 13.894], [1.021, 7.398, 19.562], [2.099, 1.874, 14.029], [7.557, 7.787, 14.025], [4.615, 5.676, 18.044], [9.169, 2.885, 20.203], [7.65, 5.146, 18.074], [5.538, 8.517, 12.923], [2.996, 2.077, 11.54], [5.219, 0.002, 13.917], [1.603, 6.264, 14.729], [1.117, 10.11, 18.267], [5.734, 3.944, 14.16], [9.78, 1.544, 18.263], [0.298, 5.37, 13.547]]}, "structure_after_r2SCAN": {"cell_angstrom": [10.5, 10.5, 29.0], "elements": "Si O O Si O O Si O O O O O O O O O O O Si Si O Si O O O O Si Si O O Si O O Si Si O Si O Si Si O O O O Si Si O O O O O O O Si Si O O O Si Si Si O O Si O O O Si O O O Si O O O O Hf O O O O Hf O O O O Hf O O O O O O Hf O Hf O O Hf O O O O Hf Hf Hf Hf Hf O Hf Hf Hf Hf O Hf Hf Hf O Hf O O O O Hf O Hf O O O O O O O O O O Hf O O Hf O Hf O O O Zr O Zr Zr O O O O Nd O Nd O O O O O Zr O O Zr O Zr", "tags": "00100110100011011001000010011011101100100111100001101101110010010111010111121121111211222212122221221222112121112122112211122111221212221122211211111111111111111111111", "positions_angstrom": [[9.808, 4.388, 5.93], [6.827, 3.411, 7.724], [9.655, 6.688, 12.096], [0.954, 9.727, 6.378], [6.502, 7.398, 5.382], [4.983, 6.864, 9.753], [2.982, 4.484, 9.082], [2.878, 5.903, 8.286], [8.68, 7.532, 9.723], [0.759, 0.532, 5.392], [5.803, 4.938, 5.934], [9.678, 7.114, 7.386], [5.121, 5.994, 12.233], [6.1, 0.651, 12.185], [9.866, 4.404, 7.545], [3.03, 8.33, 9.182], [1.192, 4.091, 12.351], [4.779, 7.23, 7.219], [6.358, 0.833, 6.366], [9.56, 1.725, 10.465], [8.28, 4.0, 5.536], [10.03, 7.358, 5.822], [0.396, 3.266, 5.437], [7.738, 0.859, 7.264], [6.137, 4.649, 10.071], [0.888, 8.255, 5.696], [6.811, 3.658, 6.128], [10.011, 6.983, 10.538], [2.355, 10.018, 11.088], [4.859, 0.7, 7.082], [-0.009, 4.238, 9.014], [3.06, 7.625, 11.816], [6.406, 3.228, 12.471], [3.263, 0.778, 7.516], [5.859, 3.416, 9.043], [3.482, 4.866, 10.589], [3.914, 7.117, 8.562], [10.159, 9.804, 7.4], [6.788, 1.955, 11.547], [6.037, 6.415, 6.577], [4.265, 3.652, 8.543], [9.56, 3.197, 9.809], [6.246, 2.142, 9.985], [1.556, 3.746, 8.989], [4.341, 7.382, 12.807], [0.844, 1.93, 6.242], [7.196, 6.24, 7.736], [6.655, 10.052, 5.385], [10.175, 5.834, 5.256], [10.229, 1.481, 15.528], [-0.02, 5.632, 9.805], [2.39, 1.992, 6.805], [0.757, 8.026, 10.506], [2.202, 1.022, 10.53], [7.415, 8.677, 5.779], [8.434, 1.759, 11.621], [0.609, 1.335, 10.739], [2.974, 1.005, 9.098], [9.21, 0.554, 7.911], [8.287, 7.394, 8.154], [2.366, 3.033, 12.693], [6.299, 2.237, 5.521], [8.869, 8.301, 5.134], [2.312, 8.476, 10.644], [10.222, 1.77, 7.442], [1.337, 3.606, 15.797], [9.626, 3.893, 14.265], [4.963, 5.556, 10.694], [7.6, 8.695, 7.421], [9.03, 0.536, 9.488], [2.43, 9.941, 7.046], [-0.19, 3.119, 15.542], [4.014, 2.727, 17.626], [3.538, 3.836, 13.454], [1.124, 3.15, 18.954], [6.023, 9.204, 23.58], [7.944, 5.394, 15.855], [5.905, 5.552, 19.978], [2.525, 9.206, 23.582], [9.742, 8.221, 17.516], [4.036, 6.951, 14.308], [0.703, 1.284, 19.419], [4.846, 1.967, 14.637], [4.27, 6.801, 21.577], [2.535, 5.876, 19.963], [1.525, 6.644, 17.26], [4.268, 2.803, 23.154], [9.522, 6.765, 23.538], [0.772, 9.525, 21.768], [2.522, 3.951, 23.591], [10.163, 9.473, 15.109], [6.019, 1.51, 23.524], [7.702, 10.357, 17.644], [2.522, 10.64, 22.048], [0.764, 1.555, 21.568], [6.024, 10.641, 22.051], [4.268, 1.55, 21.568], [2.662, 0.661, 19.69], [9.523, 10.645, 22.054], [9.523, 9.208, 23.586], [7.157, 7.393, 16.189], [4.273, 9.523, 21.762], [7.772, 1.554, 21.572], [4.274, 8.057, 23.158], [9.937, 4.019, 18.658], [7.882, 1.393, 19.378], [0.769, 2.803, 23.158], [4.147, 6.872, 19.485], [6.017, 3.952, 23.581], [2.91, 9.667, 17.529], [7.493, 6.525, 19.401], [0.303, 7.627, 15.905], [7.775, 8.057, 23.159], [6.134, 0.384, 19.983], [6.02, 5.391, 22.057], [2.52, 5.392, 22.064], [5.516, 4.12, 17.537], [9.357, 6.57, 14.883], [0.772, 8.059, 23.163], [9.52, 1.512, 23.529], [6.271, 7.963, 18.887], [2.52, 0.849, 16.246], [1.987, 8.835, 15.867], [9.522, 5.395, 22.065], [7.775, 6.803, 21.576], [6.185, 9.01, 17.078], [9.535, 5.815, 19.669], [4.198, 4.568, 15.762], [7.773, 4.277, 21.771], [7.776, 9.526, 21.766], [2.925, 8.451, 19.177], [2.522, 6.764, 23.534], [4.735, 10.505, 17.785], [2.518, 1.51, 23.519], [0.771, 4.278, 21.776], [6.025, 6.761, 23.529], [1.526, 0.085, 14.709], [9.504, 0.186, 20.017], [4.267, 4.274, 21.766], [7.77, 2.805, 23.158], [9.519, 3.954, 23.59], [9.602, 10.398, 16.971], [6.282, 2.679, 18.812], [0.768, 6.806, 21.58], [4.262, 8.184, 16.847], [3.266, 6.489, 16.08], [6.313, 9.707, 15.117], [4.582, 1.43, 19.236], [3.163, 2.742, 15.643], [9.444, 4.016, 16.677], [6.888, 5.697, 14.148], [6.607, 3.82, 15.839], [3.166, 10.053, 13.76], [0.799, 7.541, 19.329], [1.89, 1.929, 13.823], [7.443, 7.94, 13.968], [4.374, 5.785, 17.828], [8.944, 3.044, 19.916], [7.413, 5.266, 17.85], [5.456, 8.544, 12.811], [2.928, 2.153, 11.429], [5.058, 0.102, 13.788], [1.434, 6.341, 14.614], [0.87, 10.184, 18.058], [5.532, 4.112, 13.991], [9.582, 1.662, 18.008], [0.152, 5.424, 13.425]]}, "notes_on_the_results": {"known_limit": "Where our DFT code holds a lanthanide's 4f shell in the core, it uses pslibrary's PAW files with an added f projector. That projector was set by agreement with VASP, so a repeat in VASP isn't wholly independent. "}, "run_times": ["melt and quench of 2 cells with the learned potential PET-MAD, 64 runs (167 atoms): 2,151 to 5,577 s each on 4 vCPUs (AMD EPYC, Intel Xeon).", "r²SCAN relaxation in our DFT code, 128 runs (167 atoms): 138 to 775 s each on 16 vCPUs (AMD EPYC, Intel Xeon).", "HSE06 single point in our DFT code, 4 runs (167 atoms): 468 to 963 s each on 16 vCPUs (AMD EPYC, Intel Xeon)."]}